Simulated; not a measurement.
{"formula": "Ni2Ge", "space_group": "P-1", "property": "plasma frequency and Fermi velocity", "method": {"name": "r²SCAN", "program": "The DFT code and BoltzTraP2 26.3.1", "known_error": "In our tests on 28 metals, its plasma frequencies missed the measured ones by 13% in the median and were mostly too high, most of all in the magnets Fe and FeSn, at 1.7 and 2.6 times the measured."}, "notes": ["BoltzTraP2 interpolated the bands from 4142 irreducible k-points. The sums over the Fermi surface are at 300 K, without spin–orbit coupling. The plasma frequency is Drude's, unscreened. All electrons are taken to have one mean free path λ, which isn't calculated. Correlations that make electrons heavier are left out."], "caution": "The crystal's structure or ground state is in some doubt; see the notes after the results.", "structure": {"cell": {"a": 4.037, "b": 4.582, "c": 4.672, "alpha": 63.52, "beta": 76.05, "gamma": 64.76}, "sites": [["Ni", "2i", 0.0648, 0.2199, 0.2311], ["Ni", "2i", 0.3903, 0.6003, 0.2198], ["Ge", "2i", 0.2628, 0.1351, 0.7218]], "relaxed_in": "r²SCAN", "starting_structure": "a calculated one from the Alexandria database"}, "values": {"plasma_frequency_eV": 4.24, "rms_fermi_velocity_1e5_m_per_s": 4.62, "resistivity_times_mean_free_path_1e-16_ohm_m2": 13.4, "lowest_plasma_frequency_eV": 3.2, "highest_plasma_frequency_eV": 4.98, "resistivity_times_mean_free_path_along_best_axis_1e-16_ohm_m2": 10.3, "resistivity_times_mean_free_path_along_worst_axis_1e-16_ohm_m2": 21.5}, "ground_state": {"method": "r²SCAN", "program": "dft", "energy_above_hull_meV_per_atom": 94, "magnetic_order": "none"}, "notes_on_the_results": {"notes": ["The plasma frequency is 4.98 eV along a, 4.34 at 25° from b and 3.20 at 6° from the normal to the ab plane, with a root mean square of 4.24. On their own k-mesh, these sums have 0.37 states per eV and atom at the Fermi level.", "The resistivity times λ is 10.3 × 10⁻¹⁶ Ω m² at 7° from a, 12.6 at 19° from b and 21.5 at 4° from the normal to the ab plane, with a harmonic mean of 13.4.", "The remaining notes are on the crystal's structure and ground state.", "Another structure of this formula, one from the Materials Project in space group Pnma, lies 92 meV per atom below the crystal."]}, "run_times": {"this_property": ["r²SCAN single point with band energies, 7 runs (6 atoms, 648 k-points): from 13 s (bands at 320 k-points) to 37 s (bands at 1,381 k-points) on 16 vCPUs (Intel Xeon), summing to 2.4 min.", "BoltzTraP2, band interpolation and Boltzmann transport, 2 runs (6 atoms, 5 bands): 10 s (542 irreducible k-points) and 13 s (1,458 irreducible k-points) on 4 vCPUs (AMD EPYC).", "BoltzTraP2, band interpolation and Boltzmann transport (6 atoms, 5 bands, 4,142 irreducible k-points): 42 s on 32 vCPUs (AMD EPYC).", "Together these used 62 vCPU-minutes."]}}